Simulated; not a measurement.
{"property": "binding energies and charge levels of a defect pair", "host": "SiGe, ordered as zinc blende (the real alloy is random)", "formula": "SiGe", "space_group": "F-43m", "defect": "B on a site of Si next to a vacancy of Ge", "symbol": "B_Si–v_Ge", "method": "The defects' values and the gaps are calculated by DFT, and not measured. The main ones are the hybrid HSE06's, with r²SCAN's beside them where those were obtained. The program is the DFT code (and for some runs version 0.2.0), a plane-wave PAW code, at 420 eV, with one mean-value k-point in each supercell. In every functional the cell is held at r²SCAN's lattice, and the host's sites and the distances between them are r²SCAN's. At each charge r²SCAN relaxed many starts in the small cell (sites, bonds made or broken, spins and random moves), and the best of those in the main cell. HSE06 then relaxed the best few at the charges that might be stable, with further starts where a carrier might settle on one atom. In the main cell the lowest states' energies add r²SCAN's change from that k-point to a 2×2×2 mesh. Charged cells have Kumagai and Oba's correction (Phys. Rev. B 89, 195205), by our own code, with the static permittivity. Band edges are the perfect crystal's in the same functional, a hybrid's from a coarse mesh plus r²SCAN's change to a fine one, and they aren't shifted to the measured gap. As a check of the size, r²SCAN's lowest structures were relaxed again in the large cell. There is no spin–orbit coupling, dispersion term or vibrational energy. Each run's spin is collinear and fixed. Open shells with no net spin were tried only on dangling bonds in a covalent crystal, or where some moments had turned over by themselves. Holes on separate anions were mostly tried only with parallel spins, so their net spin is undecided.", "known_error": "Against 60 measured levels of pairs, most of them in Si and none a deep one in an oxide, this method's HSE06 missed by 0.09 eV on average and by at most 0.42, so close levels or spins may be in the wrong order, and 14 of the 60 came out metastable or at or beyond a band's edge. Against 18 measured binding energies HSE06 missed by 0.21 eV on average and by at most 0.74, nearly always binding too strongly. Other functionals' values weren't checked against measurements. Levels in wide-gap oxides and nitrides are probably less sure, since they move with the share of exact exchange. The large cell moved about 95% of r²SCAN's levels and bindings by 0.09 eV or less, though it tends to move a layered host's further. Searching 61 defects again, with three times the random moves, found a lower state in HSE06 for 5 of them, by 0.2 to 0.5 eV, and at 7 of 183 stable charges.", "definitions": "The two parts are nearest neighbours of their kinds of site, and an interstitial lies beside its partner or on an atom beside it. A binding energy is the separate parts' energy less the pair's, so it's positive where they attract. At a fixed charge the parts share it in the cheapest way that their counted states allow, which may leave a hole (h⁺) or an electron (e⁻) to the crystal. At a given Fermi level each has its own stable charge, and electrons come and go at that level. A neutral defect is the lowest of its neutral state and its charged ones with their carriers given to the crystal, at the band's edge or self-trapped. Each charge has the lowest sites, shape and spin that were found for it, so a level may join states on unlike sites. Levels are thermodynamic. Stable charges, structures and unlabelled values are HSE06's. A level at or just beyond an edge is of a localised state, and may lie inside the real gap, above all where HSE06's is too narrow. Another functional's values are for the same charges, from its own valence band, and may lie outside its own gap. They're left out where no such state was obtained in it, or its lowest isn't counted. A state isn't counted if a carrier has over 30% of its weight spread on the far half of the atoms, so shallow, hydrogen-like levels are missing, and such a donor or acceptor shows as charged across the gap. Nor is one in which the host breaks down at an extreme charge, by joining its anions with more holes than the parts bring or by further atoms leaving their sites, though most that have a milder charge's shape do count, as do most pairs with v_O at +2. Such states weren't searched in full. A state's energy is its cell's less the perfect cell's, with its electrons exchanged at the valence band's top and no reservoir for its atoms. Its nearest atoms are in Å from its middle. An atom's moment is the spin in its share of the cell, which can be a neighbour's dangling bond's. A small v is a vacancy.", "notes_with_values_in_HSE06_unless_they_name_another_method": ["Some of these results are doubtful; see the notes after them."], "band_gap_eV": {"HSE06": 1.1, "r2SCAN": 0.77}, "binding_energies": {"at_fixed_charge": [{"reaction": "B_Si(-1) + v_Ge(0) + h⁺ → B_Si–v_Ge(0)", "binding_eV": {"HSE06": 0.61}}, {"reaction": "B_Si(-1) + v_Ge(0) → B_Si–v_Ge(-1)", "binding_eV": {"HSE06": 0.14, "r2SCAN": 0.15, "r2SCAN_in_the_large_cell": 0.18}}, {"reaction": "B_Si(-1) + v_Ge(-1) → B_Si–v_Ge(-2)", "binding_eV": {"HSE06": -0.32, "r2SCAN": -0.28, "r2SCAN_in_the_large_cell": -0.28}}], "by_fermi_level_in_HSE06": [{"fermi_level": "the valence band's top", "reaction": "B_Si(-1) + v_Ge(0) → B_Si–v_Ge(0) + e⁻", "binding_eV": {"HSE06": 0.61}}, {"fermi_level": "mid-gap", "reaction": "B_Si(-1) + v_Ge(-1) → B_Si–v_Ge(-1) + e⁻", "doubt": "Undecided, since in HSE06 it would move by -0.3 eV with the rearranged states that aren't counted.", "binding_eV": {"HSE06": 0.11}}, {"fermi_level": "the conduction band's bottom", "reaction": "B_Si(-1) + v_Ge(-3) → B_Si–v_Ge(-2) + 2 e⁻", "doubt": "Undecided, since in HSE06 it would move by -0.5 eV with the rearranged states that aren't counted.", "binding_eV": {"HSE06": -0.67}}], "between_neutral_defects_in_HSE06": {"binding_eV": {"HSE06": 0.61}, "with_their_carriers_in_the_crystal": ["B_Si(-1)"]}, "further_apart_in_r2SCAN": {"charge": -1, "about": "Some pairings beyond nearest neighbours, on the nearest pair's kinds of site, each relaxed once at its spin, with no search. A negative energy means that it's bound more strongly.", "pairings": [{"sites_apart_Å": 4.6, "energy_above_the_nearest_pair_eV": {"r2SCAN": 0.22}}]}}, "stable_charges_in_HSE06": [0, -1, -2], "charge_transition_levels": [{"transition": "(0/-1)", "above_valence_band_eV": {"HSE06": 0.47, "r2SCAN": 0.28, "r2SCAN_in_the_large_cell": 0.27}, "below_conduction_band_in_HSE06_eV": 0.63}, {"transition": "(-1/-2)", "above_valence_band_eV": {"HSE06": 0.98, "r2SCAN": 0.77, "r2SCAN_in_the_large_cell": 0.79}, "below_conduction_band_in_HSE06_eV": 0.11}], "levels_at_or_just_beyond_an_edge_in_HSE06": [{"transition": "(+1/0)", "above_valence_band_eV": {"HSE06": 0.01, "r2SCAN": -0.05, "r2SCAN_in_the_large_cell": 0.01}, "below_conduction_band_in_HSE06_eV": 1.09}], "parts_alone": {"B_Si": {"stable_charges_in_HSE06": [-1], "charge_transition_levels": []}, "v_Ge": {"stable_charges_in_HSE06": [0, -1, -2, -3], "charge_transition_levels": [{"transition": "(0/-1)", "above_valence_band_eV": {"HSE06": 0.52, "r2SCAN": 0.34, "r2SCAN_in_the_large_cell": 0.33}, "below_conduction_band_in_HSE06_eV": 0.57}, {"transition": "(-1/-2)", "above_valence_band_eV": {"HSE06": 0.81, "r2SCAN": 0.61, "r2SCAN_in_the_large_cell": 0.63}, "below_conduction_band_in_HSE06_eV": 0.28}, {"transition": "(-2/-3)", "above_valence_band_eV": {"HSE06": 1.03}, "below_conduction_band_in_HSE06_eV": 0.06}], "levels_at_or_just_beyond_an_edge_in_HSE06": [{"transition": "(+1/0)", "above_valence_band_eV": {"HSE06": -0.07, "r2SCAN": -0.11, "r2SCAN_in_the_large_cell": -0.06}, "below_conduction_band_in_HSE06_eV": 1.17}]}}, "states": [{"method": "HSE06, with r²SCAN's change to the finer mesh in its energy", "charge": 1, "stable_for_fermi_levels_eV": null, "net_spin_μB": 0, "structure": "One B lies 0.56 Å from a 4-fold site of Si, with 3 Ge at 2.08 Å. A 4-fold site of Ge is empty, 2.96 Å from the B.", "energy_eV": {"HSE06": 4780.958}, "of_which_Kumagai_Oba_correction_eV": -0.025}, {"method": "HSE06, with r²SCAN's change to the finer mesh in its energy", "charge": 0, "stable_for_fermi_levels_eV": [0.01, 0.47], "net_spin_μB": 1, "structure": "One B lies 0.56 Å from a 4-fold site of Si, with 3 Ge at 2.08 Å. A 4-fold site of Ge is empty, 2.96 Å from the B. Its largest moments, in μB, are 0.54 on Si.", "energy_eV": {"HSE06": 4780.966}, "of_which_Kumagai_Oba_correction_eV": 0, "nearest_atoms": ["B -0.85 -0.85 0.85", "Si 2.21 1.93 0.20", "Si 2.21 -0.20 -1.93", "Ge -1.84 0.70 1.82", "Ge -1.84 -1.82 -0.70", "Ge 0.71 -1.83 1.83", "Si -0.50 2.24 -2.24"]}, {"method": "HSE06, with r²SCAN's change to the finer mesh in its energy", "charge": -1, "stable_for_fermi_levels_eV": [0.47, 0.98], "net_spin_μB": 0, "structure": "One B lies 0.56 Å from a 4-fold site of Si, with 3 Ge at 2.08 Å. A 4-fold site of Ge is empty, 2.96 Å from the B.", "energy_eV": {"HSE06": 4781.434}, "of_which_Kumagai_Oba_correction_eV": 0.18, "nearest_atoms": ["B -0.85 -0.86 0.86", "Si 1.87 1.85 -0.17", "Ge -1.83 -1.83 -0.70", "Ge -1.83 0.71 1.82", "Ge 0.71 -1.83 1.82", "Si 2.28 -0.25 -1.91", "Si -0.25 2.26 -1.94"], "next_state_found": {"method": "HSE06, with r²SCAN's change to the finer mesh in its energy", "higher_by_eV": {"HSE06": 0.06}, "net_spin_μB": 0, "structure": "One B lies 0.56 Å from a 4-fold site of Si, with 3 Ge at 2.08 to 2.09 Å. A 4-fold site of Ge is empty, 2.96 Å from the B."}}, {"method": "HSE06, with r²SCAN's change to the finer mesh in its energy", "charge": -2, "stable_for_fermi_levels_eV": [0.98, 1.1], "net_spin_μB": 1, "structure": "One B lies 0.53 Å from a 4-fold site of Si, with 3 Ge at 2.08 to 2.09 Å. A 4-fold site of Ge is empty, 2.93 Å from the B. Its largest moments, in μB, are 0.23 on Si and 0.23 on Si.", "energy_eV": {"HSE06": 4782.416}, "of_which_Kumagai_Oba_correction_eV": 0.527, "nearest_atoms": ["B -0.85 -0.85 0.85", "Si 2.08 1.92 0.21", "Si 2.09 -0.21 -1.92", "Si -0.28 2.02 -2.01", "Ge -1.83 -1.82 -0.72", "Ge -1.83 0.72 1.82", "Ge 0.72 -1.82 1.82"], "next_state_found": {"method": "HSE06, with r²SCAN's change to the finer mesh in its energy", "higher_by_eV": {"HSE06": 0.05}, "net_spin_μB": 1, "structure": "One B lies 0.40 Å from a 4-fold site of Si, with 3 Ge at 2.07 Å. A 4-fold site of Ge is empty, 2.80 Å from the B. Its largest moments, in μB, are 0.57 on B."}}, {"method": "HSE06, with r²SCAN's change to the finer mesh in its energy", "charge": -3, "stable_for_fermi_levels_eV": null, "net_spin_μB": 0, "structure": "One B lies 0.52 Å from a 4-fold site of Si, with 3 Ge at 2.08 to 2.09 Å. A 4-fold site of Ge is empty, 2.92 Å from the B.", "energy_eV": {"HSE06": 4783.631}, "of_which_Kumagai_Oba_correction_eV": 1.031}, {"method": "HSE06, with r²SCAN's change to the finer mesh in its energy", "charge": -4, "stable_for_fermi_levels_eV": null, "net_spin_μB": 1, "structure": "One B lies 0.43 Å from a 4-fold site of Si, with 3 Ge at 2.07 Å. A 4-fold site of Ge is empty, 2.83 Å from the B. Its largest moments, in μB, are 0.54 on B.", "energy_eV": {"HSE06": 4785.067}, "of_which_Kumagai_Oba_correction_eV": 1.729}], "search": {"charges_tried": [-5, -4, -3, -2, -1, 0, 1, 2, 3], "r2SCAN_relaxations_in_the_small_cell": 404, "r2SCAN_relaxations_in_the_main_cell": 98, "HSE06_relaxations": 23}, "host_crystal": {"lattice": "relaxed in r²SCAN", "primitive_cell_Å": ["2.7725 -2.7725 0.0000", "-2.7725 0.0000 -2.7724", "2.7725 2.7725 0.0000"], "atoms_Å": ["Ge 2.7725 2.7725 0.0000", "Si 1.3863 -1.3863 -1.3862"], "static_permittivity_in_r2SCAN_xx_yy_zz": [13.0, 13.0, 13.0], "supercells": {"small": {"atoms": 64, "nearest_image_Å": 11.1}, "main": {"atoms": 216, "nearest_image_Å": 16.6, "matrix": [[3, 6, 3], [3, 0, 3], [3, 0, -3]], "k_point": [0.23, -0.23, -0.25]}, "large": {"atoms": 512, "nearest_image_Å": 22.2}}}, "notes_on_the_results": {"notes_with_values_in_HSE06_unless_they_name_another_method": ["B_Si–v_Ge(+1) is metastable: in r²SCAN the same atoms are 0.83 eV lower as another defect, which isn't counted and wasn't itself searched. There: One B lies 0.57 Å from a 4-fold site of Ge, with 3 Si at 2.04 Å. A 4-fold site of Si is empty, 2.97 Å from the B.", "B_Si–v_Ge(0) is metastable: in r²SCAN the same atoms are 0.82 eV lower as another defect, which isn't counted and wasn't itself searched. There: One B lies 0.55 Å from a 4-fold site of Ge, with 3 Si at 2.03 Å. A 4-fold site of Si is empty, 2.95 Å from the B. Its largest moments, in μB, are 0.46 on Ge.", "B_Si–v_Ge(-1) is metastable: in r²SCAN the same atoms are 0.77 eV lower as another defect, which isn't counted and wasn't itself searched. There: One B lies 0.55 Å from a 4-fold site of Ge, with 3 Si at 2.03 Å. A 4-fold site of Si is empty, 2.95 Å from the B.", "B_Si–v_Ge(-1) has another spin within 0.1 eV, so its spin is undecided.", "B_Si–v_Ge(-2) is metastable: in r²SCAN the same atoms are 0.97 eV lower as another defect, which isn't counted and wasn't itself searched. There: One B lies 0.53 Å from a 4-fold site of Ge, with 3 Si at 2.03 Å. A 4-fold site of Si is empty, 2.93 Å from the B. Its largest moments, in μB, are 0.22 on Ge and 0.22 on Ge.", "B_Si(-1) is metastable: in r²SCAN the same atoms are 0.30 eV lower as another defect, which isn't counted and wasn't itself searched. There: One Ge lies 0.31 Å from a 4-fold site of Si, with 1 B at 2.16 Å and 3 Ge at 2.48 Å. One B lies on a 4-fold site of Ge, with 3 Si at 2.08 Å and 1 Ge at 2.16 Å. Those two atoms are 2.16 Å apart.", "v_Ge(+1) is metastable: in r²SCAN the same atoms are 0.64 eV lower as another defect, which isn't counted and wasn't itself searched. There: One Si lies on a 4-fold site of Ge, with 3 Si at 2.35 Å. A 4-fold site of Si is empty, 2.45 Å from the Si. Its largest moments, in μB, are 0.56 on Si.", "v_Ge(0) is metastable: in r²SCAN the same atoms are 0.52 eV lower as another defect, which isn't counted and wasn't itself searched. There: One Si lies on a 4-fold site of Ge, with 3 Si at 2.36 to 2.41 Å. A 4-fold site of Si is empty, 2.23 Å from the Si.", "v_Ge(-1) is metastable: in r²SCAN the same atoms are 0.57 eV lower as another defect, which isn't counted and wasn't itself searched. There: One Si lies on a 4-fold site of Ge, with 3 Si at 2.35 to 2.37 Å. A 4-fold site of Si is empty, 2.33 Å from the Si. Its largest moments, in μB, are 0.43 on Si, 0.31 on Ge and -0.29 on Ge.", "v_Ge(-1) has another spin within 0.1 eV, so its spin is undecided.", "v_Ge(-2) is metastable: in r²SCAN the same atoms are 0.67 eV lower as another defect, which isn't counted and wasn't itself searched. There: One Si lies on a 4-fold site of Ge, with 3 Si at 2.36 Å. A 4-fold site of Si is empty, 2.29 Å from the Si. Its largest moments, in μB, are 0.44 on Si, 0.25 on Ge and 0.25 on Ge.", "v_Ge(-2) is metastable: in HSE06 the same atoms are 0.58 eV lower as another defect, which isn't counted and wasn't itself searched. There: One Si lies 0.77 Å from a 4-fold site of Ge, with 3 Si at 2.47 to 2.51 Å and 3 Ge at 2.91 to 3.02 Å. A 4-fold site of Si is empty, 1.63 Å from the Si.", "v_Ge(-3) is metastable: in r²SCAN the same atoms are 1.57 eV lower as another defect, which isn't counted and wasn't itself searched. There: One Si lies on a 4-fold site of Ge, with 3 Si at 2.36 to 2.37 Å. A 4-fold site of Si is empty, 2.21 Å from the Si. Its largest moments, in μB, are 0.39 on Si."]}, "run_times": ["search of many r²SCAN relaxations, four at a time, in the small cell, 15 runs (63 to 64 atoms): 130 to 1,849 s each on 16 vCPUs (AMD EPYC).", "r²SCAN relaxation, in the main cell, 100 runs: 5 to 18 s each on one H100.", "HSE06 band edges, in the primitive cell (2 atoms): 12 s on 32 vCPUs (AMD EPYC).", "r²SCAN band edges, in the primitive cell, 2 runs (2 atoms): 7 to 19 s each on 32 vCPUs (AMD EPYC).", "HSE06 relaxation, in the main cell, 24 runs: 10 to 1,484 s each on one H100.", "r²SCAN single point, in the main cell on 2×2×2 k-points, 31 runs: 7 to 15 s each on one H100.", "r²SCAN single point, in the main cell, 13 runs: 4 to 6 s each on one H100.", "r²SCAN relaxation, in the large cell, 6 runs: 13 to 31 s each on one H100."]}